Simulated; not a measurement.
{"formula": "C13H11ClN2O2", "space_group": "P-1", "property": "Bader charges", "method": {"name": "r²SCAN+rVV10, with Bader's analysis of the density", "program": "our DFT code", "known_error": "In our tests on over 100 crystals, our DFT code's and VASP's mean charges of an element differed by 0.01 e in the median, and by about 0.3 e at most, in perchlorates, where our DFT code's match a calculation with all the electrons."}, "notes": ["Sites are numbered by element in the order of the structure's list, and are given only where an element's atoms differ by 0.05 e or more.", "A Bader charge is not an oxidation state: in a salt it's usually smaller, and in an alloy it also counts how the atoms share the space.", "Our own script averages the atoms' charges, and gives any maximum of the density on a bond between two like atoms of a non-metal or metalloid to those atoms.", "The remaining notes are on the crystal's structure and ground state.", "A measured crystal that otherwise matches it is reported with a distortion to a lower symmetry, which the calculated one lacks."], "caution": "The crystal's structure or ground state is in some doubt; see the notes after the results.", "structure": {"cell": {"a": 4.682, "b": 8.23, "c": 15.82, "alpha": 75.84, "beta": 85.07, "gamma": 80.47}, "sites": [["C", "2i", 0.0067, 0.1387, 0.384], ["C", "2i", 0.0436, 0.8977, 0.1263], ["C", "2i", 0.0599, 0.4178, 0.8801], ["C", "2i", 0.1014, 0.4655, 0.3718], ["C", "2i", 0.1019, 0.6068, 0.5698], ["C", "2i", 0.1423, 0.6609, 0.0617], ["C", "2i", 0.1602, 0.1772, 0.8149], ["C", "2i", 0.1989, 0.82, 0.0644], ["C", "2i", 0.2137, 0.2052, 0.3244], ["C", "2i", 0.2147, 0.3379, 0.8174], ["C", "2i", 0.2656, 0.3714, 0.3164], ["C", "2i", 0.4276, 0.4124, 0.754], ["C", "2i", 0.4795, 0.439, 0.2514], ["H", "2i", 0.0469, 0.9878, 0.6076], ["H", "2i", 0.0923, 0.5445, 0.8815], ["H", "2i", 0.1231, 0.5958, 0.3687], ["H", "2i", 0.2394, 0.5395, 0.5271], ["H", "2i", 0.2605, 0.5974, 0.0139], ["H", "2i", 0.2712, 0.1144, 0.7659], ["H", "2i", 0.3031, 0.8117, 0.5182], ["H", "2i", 0.3394, 0.1264, 0.2847], ["H", "2i", 0.3576, 0.8822, 0.0199], ["H", "2i", 0.4337, 0.6398, 0.7934], ["H", "2i", 0.4894, 0.6622, 0.2933], ["O", "2i", 0.0902, 0.8508, 0.8312], ["O", "2i", 0.3106, 0.1199, 0.0914], ["N", "2i", 0.0922, 0.0669, 0.1291], ["N", "2i", 0.1459, 0.7657, 0.5653], ["Cl", "2i", 0.4117, 0.1881, 0.5862]], "relaxed_in": "r²SCAN+rVV10", "starting_structure": "a measured one from the Crystallography Open Database"}, "values": {"mean_charges_e": {"C": 0.09, "H": 0.15, "O": -0.5, "N": -0.51, "Cl": -0.78}, "charges_of_unlike_sites_e": {"C1": 0.49, "C2": 0.21, "C3": -0.03, "C4": 0.02, "C5": 0.5, "C6": 0.0, "C7": 0.0, "C8": 0.0, "C9": 0.03, "C10": 0.02, "C11": 0.0, "C12": -0.04, "C13": -0.02, "H1": 0.18, "H2": 0.09, "H3": 0.11, "H4": 0.14, "H5": 0.06, "H6": 0.13, "H7": 0.52, "H8": 0.1, "H9": 0.13, "H10": 0.08, "H11": 0.1, "N1": 0.36, "N2": -1.37}, "mean_basin_volumes_Å3": {"C": 10.3, "H": 5.7, "O": 16.9, "N": 10.3, "Cl": 35.9}}, "ground_state": {"method": "r²SCAN+rVV10", "program": "our DFT code", "energy_above_hull_meV_per_atom": 335, "magnetic_order": "none"}, "notes_on_the_results": {"notes": ["The remaining notes are on the crystal's structure and ground state.", "The crystal's relaxation began in space group P1 with 58 atoms in the primitive cell, and ended within 0.03 Å of the higher symmetry of space group P-1.", "In our tests on crystals of molecules, so narrow a gap in r²SCAN+rVV10 was typically 25 to 40% narrower than HSE06's, which may itself be too narrow."]}, "run_times": {"this_property": ["Our DFT code, r²SCAN+rVV10 single point with Bader charges (58 atoms, 80 k-points): 42 s on 16 vCPUs (Intel Xeon)."]}}